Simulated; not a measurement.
{"formula": "ScB4", "space_group": "P4/mbm", "property": "Raman spectrum", "method": {"name": "harmonic modes at Γ, from force constants by perturbation theory in r²SCAN", "program": "The DFT code, with our own scripts for the modes and their symmetries", "known_error": "In our tests on 8 metals, half of 23 measured Raman lines were met within 2.1%, but three were 13 to 15% off."}, "notes": ["Only a few kinds of bond are examined in naming a mode's motion, so it may also stretch others.", "The lines' areas aren't calculated.", "The k-points can move a metal's low modes far: in our tests a denser mesh raised one by half in one metal, and made a large imaginary one real in another."], "caution": "Some of these results are doubtful; see the notes after them.", "values": {"lines_allowed_by_symmetry": 19, "strongest_line_cm-1": null, "strongest_line_percent_of_area": null, "strongest_line_efficiency_1e-9_per_cm_per_sr": null, "total_efficiency_1e-9_per_cm_per_sr": null, "lines": [{"frequency_cm-1": 137, "symmetry": "Eg", "kinetic_energy_and_motion": "Sc 99%"}, {"frequency_cm-1": 149, "symmetry": "A1g", "kinetic_energy_and_motion": "Sc 100%"}, {"frequency_cm-1": 169, "symmetry": "B1g", "kinetic_energy_and_motion": "Sc 100%"}, {"frequency_cm-1": 175, "symmetry": "B2g", "kinetic_energy_and_motion": "Sc 100%"}, {"frequency_cm-1": 328, "symmetry": "Eg", "kinetic_energy_and_motion": "B 100%"}, {"frequency_cm-1": 515, "symmetry": "Eg", "kinetic_energy_and_motion": "B 100%"}, {"frequency_cm-1": 522, "symmetry": "A1g", "kinetic_energy_and_motion": "B 100%"}, {"frequency_cm-1": 555, "symmetry": "Eg", "kinetic_energy_and_motion": "B 100%"}, {"frequency_cm-1": 624, "symmetry": "B1g", "kinetic_energy_and_motion": "B 100%"}, {"frequency_cm-1": 673, "symmetry": "B2g", "kinetic_energy_and_motion": "B 100%; stretches B–B"}, {"frequency_cm-1": 703, "symmetry": "B1g", "kinetic_energy_and_motion": "B 100%"}, {"frequency_cm-1": 759, "symmetry": "Eg", "kinetic_energy_and_motion": "B 100%; stretches B–B"}, {"frequency_cm-1": 770, "symmetry": "Eg", "kinetic_energy_and_motion": "B 100%; stretches B–B"}, {"frequency_cm-1": 858, "symmetry": "B2g", "kinetic_energy_and_motion": "B 100%; stretches B–B"}, {"frequency_cm-1": 871, "symmetry": "A1g", "kinetic_energy_and_motion": "B 100%; stretches B–B"}, {"frequency_cm-1": 1076, "symmetry": "B2g", "kinetic_energy_and_motion": "B 100%; stretches B–B"}, {"frequency_cm-1": 1080, "symmetry": "B1g", "kinetic_energy_and_motion": "B 100%; stretches B–B"}, {"frequency_cm-1": 1089, "symmetry": "A1g", "kinetic_energy_and_motion": "B 100%; stretches B–B"}, {"frequency_cm-1": 1374, "symmetry": "A1g", "kinetic_energy_and_motion": "B 100%; stretches B–B"}], "optical_modes_by_where_symmetry_allows_them": {"Raman": "5A1g + 4B1g + 4B2g + 6Eg", "infrared": "3A2u + 9Eu", "neither Raman nor infrared": "2A1u + 5A2g + 3B1u + B2u"}}, "structure": {"cell": {"a": 6.933, "c": 3.905}, "sites": [["Sc", "4g", 0.1791, 0.6791, 0], ["B", "4e", 0, 0, 0.2021], ["B", "4h", 0.4142, 0.9142, 0.5], ["B", "8j", 0.0378, 0.1783, 0.5]], "relaxed_in": "r²SCAN", "starting_structure": "a calculated one from the Alexandria database"}, "ground_state": {"method": "r²SCAN", "program": "dft", "energy_above_hull_meV_per_atom": 24, "magnetic_order": "none"}, "notes_on_the_results": {"notes": ["In r²SCAN the crystal has no gap, so any laser would be in resonance.", "A separate calculation of its harmonic spectrum, by frozen waves, found no imaginary mode at its own wavevectors."]}, "run_times": {"this_property": ["r²SCAN DFPT Γ-point phonons with their ground state (20 atoms, 450 k-points): 12 min on 16 vCPUs (Intel Xeon)."]}}